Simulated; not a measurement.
{"formula": "Ni2Si", "space_group": "P6_3/mmc", "property": "core-level shift in X-ray photoemission", "of": {"line": "Ni 2p", "reference": "NiAl, in space group 221"}, "method": {"name": "r²SCAN without spin–orbit coupling, with a core electron lifted to the Fermi level on one atom in a supercell of 48 atoms, and the valence electrons relaxed (ΔSCF). Our own script subtracts the reference crystal's result", "program": "VASP 6.6.1", "known_error": "In our tests on 43 lines of metals it missed the measured shifts by 0.3 eV on average, and Pd's and Pt's in intermetallics were about 0.6 too high."}, "notes": ["The sites of Ni are numbered as the structure lists them, and a value without a site is the mean over its atoms.", "A positive shift is a higher binding energy than the reference's. The initial-state part is from the level's depth in the ground state, and the screening part is positive where the hole is screened less well than in the reference. Satellites, vibrations and surfaces are left out.", "The level's depth is from the crystal's own cell, and the screening part from two runs of the supercell with the same settings, with the hole and without. There the hole's atom is a species of its own, and the others may have softer PAW files.", "The reference was calculated at its measured structure.", "The remaining notes are on the crystal's structure and ground state.", "A real form can lie above another if it is made at high pressure or temperature. DFT can also misrank two forms, as r²SCAN puts rutile above anatase, and hcp Co above bcc."], "values": {"binding_energy_from_the_fermi_level_eV": 852.78, "binding_energy_shift_eV": -0.02, "initial_state_part_eV": 0.08, "screening_part_eV": -0.1, "binding_energy_from_the_fermi_level_by_site_eV": {"Ni1": 852.51, "Ni2": 853.05}, "binding_energy_shift_by_site_eV": {"Ni1": -0.29, "Ni2": 0.25}, "initial_state_part_by_site_eV": {"Ni1": -0.05, "Ni2": 0.22}, "screening_part_by_site_eV": {"Ni1": -0.24, "Ni2": 0.04}, "counted_from": "the Fermi level", "reference_counted_from": "the Fermi level"}, "structure": {"cell": {"a": 3.87, "c": 4.926}, "sites": [["Ni", "2a", 0, 0, 0], ["Ni", "2c", "1/3", "2/3", 0.25], ["Si", "2d", "1/3", "2/3", 0.75]], "relaxed_in": "r²SCAN", "starting_structure": "a calculated one from the Materials Project"}, "ground_state": {"method": "r²SCAN", "program": "our DFT code", "energy_above_hull_meV_per_atom": 50, "magnetic_order": "none"}, "notes_on_the_results": {"notes": ["The remaining notes are on the crystal's structure and ground state.", "The crystal lies 50 meV per atom above another structure of this formula, a measured one (COD 2310985) in space group Pnma."]}, "run_times": {"this_property": ["VASP, r²SCAN ground state with its core levels, 2 runs: 33 s (2 atoms, 8,788 k-points) and 60 s (6 atoms, 1,690 k-points) on 16 vCPUs (Intel Xeon).", "VASP, r²SCAN ΔSCF core-level binding energy from a ground state and a core-hole run, 3 runs (4×4×4 k-mesh): from 3.7 min (32 atoms) to 18 min (48 atoms) on 16 vCPUs, summing to 35 min.", "Together these used 9.7 vCPU-hours.", "Its runs, timed or not, include those on its reference."]}}